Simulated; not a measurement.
{"formula": "CoRuIr", "space_group": "Imm2", "property": "electric field gradients and quadrupole couplings", "method": {"name": "r²SCAN", "program": "dft", "known_error": "These runs use the DFT code's usual PAW data, as the ground state did."}, "notes": ["The gradients are for atoms at rest. Vzz is the tensor's principal value of largest size. A coupling is the size of eQVzz/h, for the isotope's tabulated quadrupole moment Q (Stone, IAEA, INDC(NDS)-0833, 2021).", "Spin–orbit coupling is left out, which can move the gradients at and beside Ir. In our tests it moved some heavy elements' by next to nothing, and Bi's in Bi₂Se₃ by over half.", "The gradients are those of the magnetic state, whose order, uneven filling of the orbitals or slight distortion can give a site a gradient or an asymmetry that the structure's symmetry forbids. Where it makes a site's atoms differ, the largest is given. An NQR line leaves out the hyperfine field of that order, which would split it.", "The remaining notes are on the crystal's structure and ground state.", "r²SCAN puts the magnetic metals Cr, Fe and Co too low in energy beside many of their compounds, so one that has been made can seem unstable, most of all where that element is among its competing phases.", "r²SCAN can give a metal moments that are too large, or that the real one lacks, and can choose the wrong order."], "caution": "Some of these results are doubtful; see the notes after them.", "structure": {"cell": {"a": 2.668, "b": 3.68, "c": 7.862}, "sites": [["Co", "2a", 0, 0, 0], ["Ru", "2a", 0, 0, 0.3361], ["Ir", "2a", 0, 0, 0.6659]], "relaxed_in": "r²SCAN", "starting_structure": "a calculated one from the Alexandria database"}, "values": {"sites": {"Co": {"Vzz_1e21_V_per_m2": 0.84, "asymmetry": 0.08, "isotope": "59Co", "quadrupole_coupling_size_MHz": 8.56, "highest_NQR_line_MHz": 1.83}, "Ru": {"Vzz_1e21_V_per_m2": -1.33, "asymmetry": 0.2, "isotope": "101Ru", "quadrupole_coupling_size_MHz": 14.7, "highest_NQR_line_MHz": 4.39}, "Ir": {"Vzz_1e21_V_per_m2": -6.0, "asymmetry": 0.25, "Vzz_axis": "along a (towards a neighbouring Ir)", "isotope": "191Ir", "quadrupole_coupling_size_MHz": 118, "highest_NQR_line_MHz": 59.8}}}, "ground_state": {"method": "r²SCAN", "program": "dft", "energy_above_hull_meV_per_atom": 114, "magnetic_order": "ferromagnetic"}, "notes_on_the_results": {"notes": ["By Löwdin's projections in the DFT code, Ir's d orbitals hold 7.87 electrons, and dxy + dx²−y² − (dxz + dyz)/2 − dz² is +0.01, with z along the axis of Vzz. These counts move charge from anions to cations, so they compare only between sites with like neighbours, and to about 0.03 electron. A positive imbalance makes Vzz more positive, but uneven p orbitals, which aren't counted, often outweigh it.", "The gradient at Ir is less sure than the known error says.", "At Co and Ru, a coarser mesh of k-points may change the gradient by up to a quarter, or by 0.04 × 10²¹ V/m² where it is small."]}, "run_times": {"this_property": ["r²SCAN single point with electric field gradients (3 atoms, 24,696 k-points, spin-polarised): 1.7 min on 16 vCPUs (Intel Xeon).", "r²SCAN single point with electric field gradients on a coarser k-mesh as a check (3 atoms, 10,368 k-points, spin-polarised): 3.0 min on 4 vCPUs (Intel Xeon).", "r²SCAN single point (3 atoms, 6,400 k-points, spin-polarised): 36 s on 16 vCPUs (AMD EPYC).", "Together these used 49 vCPU-minutes."]}}